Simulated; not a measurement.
{"formula": "EuCo2As2", "space_group": "I4/mmm", "property": "magnetic ordering temperature, exchange couplings and magnons", "method": {"name": "r²SCAN+U (U = 5.4 eV on Eu) linear response, with a classical Monte Carlo", "program": "The DFT code and UppASD 6.0.2"}, "notes": ["The spins are turned slightly, with all the electrons free to relax, and the energy is mapped on E = −Σ J e·e over pairs of unit vectors, so a positive J favours parallel spins.", "The Curie–Weiss temperature is much rougher than an ordering temperature, and can have the wrong sign where couplings compete.", "A coupling's neighbours are the number of such pairs that an atom of its first site has, on average.", "The remaining notes are on the crystal's structure and ground state.", "r²SCAN puts Eu's filled 4f levels too high, which narrows the gap of a compound of divalent Eu or closes it, and its volume can be 5% too small.", "r²SCAN can give a metal moments that are too large, or that the real one lacks, and can choose the wrong order."], "caution": "Some of these results are doubtful; see the notes after them.", "structure": {"cell": {"a": 4.023, "c": 10.389}, "sites": [["Eu", "2a", 0, 0, 0], ["Co", "4d", 0, 0.5, 0.25], ["As", "4e", 0, 0, 0.3603]], "relaxed_in": "r²SCAN", "starting_structure": "a calculated one from the Materials Project"}, "values": {"curie_temperature_K": 174, "mean_field_temperature_K": 216, "curie_weiss_temperature_K": 30, "model_keeps_the_order": true, "magnon_bandwidth_meV": 234, "mean_spins_with_what_they_induce_μB": {"Eu": 7.09, "Co": 0.86}, "chief_couplings": [{"pair": "Co–Co", "distance_Å": 2.84, "neighbours": 4, "J_meV": 8.4}, {"pair": "Co–Co", "distance_Å": 4.02, "neighbours": 4, "J_meV": -3.0}, {"pair": "Co–Co", "distance_Å": 5.69, "neighbours": 4, "J_meV": 4.2}, {"pair": "Eu–Co", "distance_Å": 3.29, "neighbours": 8, "J_meV": -1.4}, {"pair": "Eu–Co", "distance_Å": 5.19, "neighbours": 16, "J_meV": 1.4}, {"pair": "Eu–Co", "distance_Å": 6.57, "neighbours": 8, "J_meV": 1.0}, {"pair": "Eu–Eu", "distance_Å": 4.02, "neighbours": 4, "J_meV": 0.4}, {"pair": "Eu–Eu", "distance_Å": 5.69, "neighbours": 4, "J_meV": 1.1}]}, "measured": ["The measured magnetic order of its Eu atoms is antiferromagnetic, helical, k = (0, 0, 0.79), at low temperature (quoted by Jin et al., arXiv:1811.07343, 2018).", "The measured Néel temperature of its Eu atoms is 47 K, by neutron diffraction (quoted by Sangeetha et al., arXiv:1607.00247, 2016).", "A real order can be non-collinear, or repeat over a longer distance than any of the few arrangements that are calculated."], "ground_state": {"method": "r²SCAN", "program": "dft", "energy_above_hull_meV_per_atom": 0, "magnetic_order": "ferromagnetic"}, "notes_on_the_results": {"notes": ["Europium's couplings are weak, so they can be sensitive to the PAW data, to the U, and to the orbitals on which that acts, which here are orthogonalised pseudo-atomic ones.", "In this calculation it is a metal.", "All of one atom's couplings add up to: Eu +17.1, Co +61.1 meV. The model fades them out between 12 and 24 Å, and each sum is of the faded ones, though the chief couplings are given whole.", "In the model this order is stable against every small turn, so no spiral, canting or other order lies lower.", "Pairs with the small moments of Co carry 96% of the couplings. Such moments change their size as they turn, which the model leaves out, so the temperatures are rough. Couplings that oppose this order cancel 43% of those that favour it. The Monte Carlo's figure is sensitive to errors in that share.", "The magnons are from linear spin-wave theory without anisotropy, and the stiffness D of ħω = Dq² is 107 meV Å², the geometric mean of three principal values that run from 43 to 170. That is an exchange stiffness A of 4.5 pJ/m. But the long waves depend too much on distant couplings for that to be given as a value. The higher magnons would be broadened by the electrons' spin flips.", "The response is on a k-mesh of 1,125 points, with a smearing of 0.1 eV.", "A metal's distant couplings converge slowly. In our test on 142 metals of up to 16 atoms, by the force theorem, a k-mesh 1.5 times as fine, with the couplings faded out by 36 Å, changed the mean-field temperature by a median 1%. It changed those stiffnesses and magnon speeds that we would give as values by a median 3%, and one in ten by over 14%, and it reversed the order's stability against small turns in 9 of the metals."]}, "run_times": {"this_property": ["r²SCAN+U single point (5 atoms, 200 k-points, spin-polarised, light settings): 8 s on 4 vCPUs (AMD EPYC).", "r²SCAN+U single point with exchange couplings (5 atoms, 1,125 k-points, spin-polarised): 17 min on 4 vCPUs (Intel Xeon).", "UppASD, classical Heisenberg Monte Carlo temperature scan with the model's ground state and spin waves (3 spins and 3,096 couplings per cell, supercells of some thousands of spins): 7.0 min on 4 vCPUs (AMD EPYC).", "Together these used 98 vCPU-minutes."]}}